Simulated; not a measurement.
{"formula": "MgCo3B2", "space_group": "P6_422", "property": "relaxed structure and formation energy", "method": {"name": "r²SCAN", "program": "dft", "known_error": "On magnetic metals in our tests, it missed measured formation enthalpies by 0.08 eV per atom and volumes by 2% on average. Its competing phases and elements may have used any of our builds. Put on one zero, their energies agreed within 0.13 meV per atom in nine of ten, but about one magnetic run in fifty ended in another state."}, "notes": ["A learned potential took the relaxation's first steps, and DFT finished it. No distortion of lower symmetry was looked for, except any that an order of spins or orbitals brings, so the crystal may be unstable against one.", "The hull is built from a list of measured and predicted phases of these elements, in the same method. Most of those were relaxed by a learned potential and then loosely by DFT, which in a few left the potential's cell as it was.", "In our tests the cohesive energies of 22 transition metals missed by 0.4 eV per atom on average, and a compound carries its elements' errors in proportion.", "The states at the Fermi level are averaged over about 0.1 eV.", "A label such as Co1 counts that element's sites, in the structure's order.", "The formation energy is relative to hcp Mg, ferromagnetic fcc Co (lower in r²SCAN than its usual form) and α-rhombohedral B.", "r²SCAN puts the magnetic metals Cr, Fe and Co too low in energy beside many of their compounds, so one that has been made can seem unstable, most of all where that element is among its competing phases. In our tests, the formation energies of CoSb, Co₂P, Zr₂Co, HfCo₂, FeGe, FeSi and Cr₃Si lay about 0.1 to 0.2 eV per atom above measured ones, but those of Pt's alloys with Cr or Fe (CrPt₃, FePt, FePt₃ and Fe₃Pt) lay about as far below.", "r²SCAN can give a metal moments that are too large, or that the real one lacks, and can choose the wrong order."], "caution": "Some of these results are doubtful; see the notes after them.", "structure": {"cell": {"a": 4.868, "c": 8.624}, "sites": [["Mg", "3a", 0, 0, 0], ["Co", "3d", 0.5, 0, 0.5], ["Co", "6f", 0.5, 0, 0.2069], ["B", "6i", 0.3873, 0.7746, 0]], "relaxed_in": "r²SCAN", "before_relaxation": {"source": "a guess, made by putting other elements into another crystal's structure, and relaxing or resizing it with learned potentials", "space_group": "P6_422", "cell": {"a": 4.823, "c": 8.693}, "sites": [["Mg", "3a", 0, 0, 0], ["Co", "3d", 0.5, 0, 0.5], ["Co", "6f", 0.5, 0, 0.2055], ["B", "6i", 0.3892, 0.7784, 0]]}}, "values": {"formation_energy_eV_per_atom": -0.196, "energy_above_hull_meV_per_atom": 8, "cohesive_energy_eV_per_atom": 4.91, "band_gap_eV": 0.0, "states_at_fermi_level_per_eV_per_atom": 0.34, "unenhanced_sommerfeld_coefficient_mJ_per_K2_per_mol_of_atoms": 0.79, "density_g_per_cm3": 6.27, "volume_Å3_per_atom": 9.83, "magnetic_order": "antiferromagnetic", "kind_of_order_is_decided_in_this_method": false, "net_moment_μB_per_formula_unit": 0.0, "dimensions_of_bonding": 3, "is_polar": false, "nearest_neighbours_Å": {"B–B": 1.9, "Co–B": 2.0, "Mg–B": 2.61}, "neighbours": {"Mg": "4 B at 2.61 Å, 12 Co (4 at 2.67, 4 at 2.83 and 4 at 3.02 Å) and 2 Mg at 2.87 Å", "Co1": "4 B at 2.21 Å, 6 Co (4 at 2.46 and 2 at 2.53 Å) and 4 Mg at 2.83 Å", "Co2": "4 B (2 at 2.00 and 2 at 2.02 Å), 5 Co (2 at 2.46 and 3 at 2.53 Å) and 4 Mg (2 at 2.67 and 2 at 3.02 Å)", "B": "1 B at 1.90 Å, 6 Co (2 at 2.00, 2 at 2.02 and 2 at 2.21 Å) and 2 Mg at 2.61 Å"}, "lowest_mixture_of_other_formulas": [{"formula": "Mg10Co19B16", "space_group": "I-43m", "share_of_atoms": 0.75, "formation_energy_eV_per_atom": -0.221, "structure_is_by_analogy": true}, {"formula": "CoB", "space_group": "Pnma", "share_of_atoms": 0.133, "formation_energy_eV_per_atom": -0.287, "structure_is_from": "the Materials Project"}, {"formula": "Co", "share_of_atoms": 0.117}], "energy_above_that_mixture_meV_per_atom": 8}, "notes_on_the_results": {"notes": ["Another structure of this formula, one from our own calculations in space group P6/mmm, lies 16 meV per atom above the crystal.", "The relaxed crystal is itself among the listed phases, one built by analogy with a form of MgNi₃B₂.", "The magnetic order is undecided, since the lowest states are too close to rank with confidence."]}, "run_times": {"relaxation_and_ground_state": ["The learned potential PET-OMat, first guess at the structure, which DFT may not use (18 atoms): 10 s on 4 vCPUs (Intel Xeon).", "r²SCAN single point, 4 runs (18 atoms): from 15 s (256 k-points, light settings) to 31 s (256 k-points, spin-polarised, light settings) on 4 vCPUs (AMD EPYC), summing to 97 s.", "r²SCAN single point, 61 runs (spin-polarised): from 18 s to 95 s (both of those: 18 atoms, 256 k-points, light settings) on 16 vCPUs (AMD EPYC), summing to 41 min.", "r²SCAN relaxation, 6 runs (spin-polarised): from 22 s (18 atoms, 320 k-points, 5 steps) to 2.2 min (18 atoms, 600 k-points, 2 steps) on 16 vCPUs (AMD EPYC), summing to 8.0 min.", "r²SCAN single point with band energies (36 atoms, 300 k-points, bands at 78 k-points, spin-polarised): 84 s on 16 vCPUs (AMD EPYC).", "Together these used 14 vCPU-hours."]}}